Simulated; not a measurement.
{"formula": "Ac2PaSnN5", "space_group": "Cmc2_1", "property": "relaxed structure and formation energy", "method": {"name": "r²SCAN", "program": "dft", "known_error": "On compounds of Pa to Cm in our tests, with or without rVV10, it missed over 50 measured formation enthalpies by 0.07 to 0.08 eV per atom and 147 volumes by 2.2% on average."}, "notes": ["A learned potential took the relaxation's first steps, and DFT finished it. No distortion of lower symmetry was looked for, except any that an order of spins or orbitals brings, so the crystal may be unstable against one.", "The values with spin–orbit coupling rest on a further run, with no atom moved. All the others leave it out. With Pa to Cm we haven't tested the coupling's effect on the formation energy against measurement, and it can differ much between functionals and between programs.", "The hull is built from a list of measured and predicted phases of these elements, in the same method. Most of those were relaxed by a learned potential and then loosely by DFT, which in a few left the potential's cell as it was.", "In our tests the cohesive energies of Th to Cm missed by up to 1 eV per atom.", "A label such as Ac1 counts that element's sites, in the structure's order.", "Our list of phases has no other structure of this formula, so none was compared.", "Few compounds of Pa have been made, so a missing competing phase is likelier than usual.", "Actinium and protactinium have no stable isotopes, so this crystal is radioactive.", "The gap in r²SCAN is typically 20 to 30% too narrow, by our tests.", "With spin–orbit coupling a gap in r²SCAN is usually too narrow, so it needn't be nearer the real one than the gap without."], "structure": {"cell": {"a": 3.591, "b": 14.991, "c": 11.137}, "sites": [["Ac", "4a", 0, 0.1136, 0], ["Ac", "4a", 0, 0.1301, 0.4128], ["Pa", "4a", 0, 0.2168, 0.6966], ["Sn", "4a", 0, 0.4894, 0.2282], ["N", "4a", 0, 0.0576, 0.6536], ["N", "4a", 0, 0.2822, 0.0689], ["N", "4a", 0, 0.2961, 0.323], ["N", "4a", 0, 0.3699, 0.6924], ["N", "4a", 0, 0.498, 0.9131]], "relaxed_in": "r²SCAN", "before_relaxation": {"source": "a calculated one from the Alexandria database", "space_group": "Cmc2_1", "cell": {"a": 3.609, "b": 15.01, "c": 11.175}, "sites": [["Ac", "4a", 0, 0.1133, 0], ["Ac", "4a", 0, 0.1306, 0.411], ["Pa", "4a", 0, 0.2167, 0.6951], ["Sn", "4a", 0, 0.4883, 0.2275], ["N", "4a", 0, 0.0581, 0.6497], ["N", "4a", 0, 0.2819, 0.0675], ["N", "4a", 0, 0.2969, 0.3212], ["N", "4a", 0, 0.3692, 0.6914], ["N", "4a", 0, 0.4975, 0.9133]]}}, "values": {"formation_energy_eV_per_atom": -1.208, "energy_above_hull_meV_per_atom": 0, "cohesive_energy_eV_per_atom": 5.72, "band_gap_eV": 1.59, "gap_is_direct": false, "least_direct_gap_eV": 1.83, "density_g_per_cm3": 9.68, "volume_Å3_per_atom": 16.66, "magnetic_order": "none", "formation_energy_with_spin_orbit_eV_per_atom": -1.215, "band_gap_with_spin_orbit_eV": 1.3, "least_direct_gap_with_spin_orbit_eV": 1.78, "dimensions_of_bonding": 3, "is_polar": true, "nearest_neighbours_Å": {"Sn–N": 2.07, "Pa–N": 2.29, "Ac–N": 2.63}, "neighbours": {"Ac1 and Ac2": "8 N at 2.63 to 3.08 Å, 3 Ac at 3.59 to 3.78 Å, 2 Sn at 3.45 to 3.63 Å and 3 Pa at 3.42 to 3.81 Å", "Pa": "6 N (4 at 2.29, 1 at 2.30 and 1 at 2.43 Å), 6 Ac at 3.42 to 3.81 Å, 2 Pa at 3.59 Å and 2 Sn at 3.59 Å [PaN₆ octahedron, angles 77 to 103°]", "Sn": "4 N (1 at 2.07, 2 at 2.10 and 1 at 2.15 Å), 4 Ac (2 at 3.45 and 2 at 3.63 Å), 2 Sn at 3.59 Å and 2 Pa at 3.59 Å", "N1": "2 Sn at 2.10 Å (118° apart), 1 Pa at 2.43 Å and 2 Ac at 2.89 and 3.08 Å", "N2 and N3": "2 Pa at 2.29 Å (103° apart) and 3 Ac at 2.64 to 2.99 Å", "N4": "1 Sn at 2.15 Å, 1 Pa at 2.30 Å and 4 Ac (2 at 2.81 and 2 at 3.04 Å)", "N5": "1 Sn at 2.07 Å and 4 Ac (2 at 2.63 and 2 at 2.68 Å)"}, "lowest_mixture_of_other_formulas": [{"formula": "AcN2", "space_group": "C2/c", "share_of_atoms": 0.444, "formation_energy_eV_per_atom": -0.937, "structure_is_from": "Alexandria"}, {"formula": "AcPa3N6", "space_group": "P2_1/m", "share_of_atoms": 0.37, "formation_energy_eV_per_atom": -1.858, "structure_is_from": "Alexandria"}, {"formula": "AcSnN", "space_group": "P2_1/m", "share_of_atoms": 0.111, "formation_energy_eV_per_atom": -0.895, "structure_is_from": "our own calculations"}, {"formula": "Sn", "share_of_atoms": 0.074}], "energy_above_that_mixture_meV_per_atom": -5}, "notes_on_the_results": {"notes": ["Through its 8 N, Ac1 shares faces with 3 Ac, edges with 3 Ac, 3 Pa and 2 Sn, and corners with 4 Ac, 3 Pa and 2 Sn. Through its 8 N, Ac2 shares faces with 3 Ac and 1 Pa, edges with 3 Ac, 2 Pa and 2 Sn, and corners with 4 Ac, 2 Pa and 2 Sn. Through its 6 N, Pa shares a face with 1 Ac, edges with 5 Ac and 2 Pa, and corners with 5 Ac and 3 Sn. Through its 4 N, Sn shares edges with 4 Ac, and corners with 4 Ac, 3 Pa and 2 Sn (Sn–N–Sn 118°).", "The formation energy is relative to fcc Ac, tetragonal Pa, grey Sn and N₂ molecules.", "No moments survive from a start with parallel spins.", "The band gap is indirect, from the zone-boundary point k = (0.5, 0.5, 0.5) to the zone-boundary point k = (0, 1, 0). The least direct gap lies at the zone-boundary point k = (0, 1, 0). Here k is in the reciprocal axes of the conventional cell."]}, "run_times": {"relaxation_and_ground_state": ["The learned potential PET-MAD, first guess at the structure, which DFT may not use (18 atoms): 18 s on 4 vCPUs (AMD EPYC).", "r²SCAN single point, 3 runs (18 atoms): from 54 s (24 k-points) to 2.3 min (40 k-points, spin-polarised) on 4 vCPUs (Intel Xeon), summing to 4.6 min.", "r²SCAN relaxation (18 atoms, 40 k-points, 11 steps): 2.0 min on 16 vCPUs (Intel Xeon).", "r²SCAN single point with band energies (18 atoms, 40 k-points, bands at 67 k-points): 45 s on 16 vCPUs (Intel Xeon).", "r²SCAN single point with band energies, 3 runs (18 atoms, 40 k-points): from 54 s (bands at 6 k-points) to 73 s (bands at 29 k-points) on 4 vCPUs (Intel Xeon), summing to 3.1 min.", "r²SCAN+SOC single point with band energies, 2 runs (18 atoms, 24 k-points): 90 s (bands at 10 k-points) and 14 min (with a search for the band edges over many further k-points) on 16 vCPUs (Intel Xeon).", "Together these used 5.4 vCPU-hours."]}}